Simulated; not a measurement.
{"formula": "RbC4O2N2H3S", "space_group": "C2/m", "property": "lattice thermal conductivity", "of": {"temperature_K": 600}, "method": {"name": "the phonons' Boltzmann equation with three-phonon, four-phonon and isotope scattering, and wave-like tunnelling between branches, on forces from r²SCAN", "program": "The DFT code, phono3py 4.13 and FourPhonon 1.3, with our own scripts for the force constants", "known_error": "In our tests near 300 K, some in PBEsol, crystals that were too anharmonic for this method or had imaginary modes came out at 0.3 to 4 times the measured value."}, "notes": ["Wavevectors q are in the reciprocal axes of the conventional cell. After ≡ comes the shortest equivalent one.", "The remaining notes are on the crystal's structure and ground state.", "The gap in r²SCAN is typically 20 to 30% too narrow, by our tests."], "caution": "Some of these results are doubtful; see the notes after them.", "structure": {"cell": {"a": 7.691, "b": 11.765, "c": 7.581, "beta": 100.38}, "sites": [["Rb", "4g", 0, 0.2501, 0], ["C", "4i", 0.1763, 0, 0.7187], ["C", "4i", 0.2737, 0, 0.3825], ["C", "8j", 0.2075, 0.1032, 0.6396], ["O", "8j", 0.197, 0.2003, 0.7077], ["N", "8j", 0.2447, 0.4025, 0.5295], ["H", "4i", 0.1381, 0, 0.8487], ["H", "8j", 0.2258, 0.3268, 0.5931], ["S", "4i", 0.3151, 0, 0.1709]], "relaxed_in": "r²SCAN", "starting_structure": "a measured one from the Crystallography Open Database"}, "values": {"conductivity_W_per_m_K": null}, "ground_state": {"method": "r²SCAN", "program": "dft", "energy_above_hull_meV_per_atom": 78, "magnetic_order": "none"}, "notes_on_the_results": {"notes": ["The conductivity isn't settled, since the calculation gives its phonons a mean width of 19.4% of their frequencies, counting none as over 100%, which is too wide for the method, whose limit is 8%. That width may be the method's error, since the crystal has stiff bonds, with phonons up to 3222 cm⁻¹, and where such bonds swing, as in a molecular ion, this method can overstate four-phonon scattering. Without four-phonon scattering, whose calculated rates are unsure once they are so high, the mean width would be 5.0%. The fitted force constants give no imaginary phonon.", "The solution itself came to 0.94 W/(m K), as a mean over directions. That and the figures below may be far off, and count as no values. In our tests, crystals that were too anharmonic mostly came out at 0.4 to 0.9 times their measured conductivities, but CuI at 4 times. The force constants were fitted to the forces in 70 randomly displaced supercells, with Born charges found by perturbation theory with r²SCAN.", "By direction, the solution came to 0.40 W/(m K) along a, 1.38 along b and 1.18 along c, and its principal values are 0.18, 1.27 and 1.38. The lowest lies 16° from the normal to b and c.", "The heat capacity is 2.24 MJ/(m³ K). In displacements as large as classical thermal motion's, the cubic forces are 18% of the harmonic ones. The strongest bonds set that figure, which says little of a loosely held atom. Over all the modes, most of which carry little heat, the phonons' widths are on average 19.4% of their frequencies, and would be 5.0% without four-phonon scattering. Four-phonon collisions make 37% of the scattering of those that carry the heat.", "Half of the heat is carried by phonons below 76 cm⁻¹, and nine tenths below 609, in a spectrum that reaches 3222 and whose widest gap runs from 1712 to 3061. Half is carried by free paths of over 1.1 nm, in modes that hold 3.5% of the heat capacity. Half is carried by phonons that are faster than 1.7 km/s, and half by those that live longer than 0.73 ps. These medians follow whichever modes still carry the heat, so more scattering can raise them. Those figures are of the mean over directions. In the worst one, half of the heat is carried by modes that hold 0.50% of the heat capacity, and the carriers' velocities have a median component that way of 1.2 km/s, and their lifetimes a median of 0.88 ps. In the best, those are 2.7%, 1.6 km/s and 0.58 ps.", "By frequency, in steps of 100 cm⁻¹ from zero, the shares of the heat are 62, 13, 1, 0, 9, 5 and 7%, with 3% above 700. By branch, counted from the lowest at each wavevector, the first 6 carry 16, 14, 7, 6, 3 and 2%, and the other 72 together 52%.", "These are the 8 modes with the largest shares of the heat on this mesh of 210 wavevectors, each with its number of equivalent wavevectors, its frequency, speed and lifetime, and their joint share: branch 1 at q = (1/5, 0, 0), ×2, 5 cm⁻¹, 2.3 km/s, 5.6 ps, 2.9%; branch 3 at q = (1/5, 0, 0), ×2, 25 cm⁻¹, 2.9 km/s, 3.5 ps, 2.9%; branch 2 at q = (0, 1/3, 0), ×2, 25 cm⁻¹, 3.1 km/s, 1.9 ps, 2.0%; branch 2 at q = (1/5, 1/3, 0), ×4, 30 cm⁻¹, 2.3 km/s, 1.8 ps, 1.7%; branch 4 at q = (0, 1/3, 0), ×2, 48 cm⁻¹, 2.9 km/s, 1.6 ps, 1.6%; branch 2 at q = (0, 1/3, 1/7), ×4, 30 cm⁻¹, 2.1 km/s, 1.4 ps, 1.1%; branch 3 at q = (1/5, 0, −1/7), ×2, 36 cm⁻¹, 3.5 km/s, 1.0 ps, 1.1%; branch 2 at q = (0, 0, 1/7), ×2, 12 cm⁻¹, 2.0 km/s, 4.0 ps, 1.1%. The modes nearest Γ also stand for the longer waves that the mesh misses, so their shares, and those of the lowest frequencies, depend on the mesh. The four-phonon rates are sampled at random, so the lifetime and share of a mode that is scattered mostly that way can be far off.", "It would be 23% higher without four-phonon scattering, the same with one isotope of each element, and 1% lower by relaxation times, which treat every collision as resisting the flow. Tunnelling between modes gives 75% of it, or 0.71 W/(m K), which is left out of the shares of the heat above. Our own correction for the longest sound waves, which phono3py's mesh samples poorly, gives 3% of the conductivity. In grains of 100 nm, whose walls scatter every phonon, it is 0.94 W/(m K), or 100% as much. That includes 0.71 W/(m K) of tunnelling, which was calculated again with the walls' scattering added to the modes' widths. Of the heat in those grains, tunnelling aside, half is carried below 77 cm⁻¹ and nine tenths below 609, and the lowest three branches carry 36%. With tunnelling, the conductivity within such a grain is 0.39 W/(m K) along a, 1.38 along b and 1.18 along c. Tunnelling isn't calculated again for the mean values without four-phonon scattering and with one isotope of each element, but is held at 0.71 W/(m K).", "By the fitted force constants, the lowest optical mode at Γ is 42 cm⁻¹, moving the atoms mostly along b, with 96% of its kinetic energy on Rb; and the lowest mode of the waves that double the cell, at q = (1, 0, 1/2) ≡ (0, 1, 1/2), is 18 cm⁻¹, moving the atoms mostly along b, with 50% of its kinetic energy on Rb, 15% on C, 13% on O, 11% on S and 10% on N. Under 40 cm⁻¹ the fit can be off by tens of cm⁻¹, and can hide a weak instability. A mode can be low because its atoms are heavy, so these shares needn't show which atom is held most loosely.", "At 600 K its phonons are strongly damped. Heat then also shifts their frequencies, which is left out, and can change the value by a third or more. The widths and the four-phonon share may be too high, and the conductivity too low, since the crystal has stiff bonds, with phonons up to 3222 cm⁻¹, and where such bonds swing, as in a molecular ion, this method can overstate four-phonon scattering. Hydrogen's zero-point motion is large, and its effect on the force constants is left out. In our test, r²SCAN gave LiH 1.5 times its measured conductivity, and NaH 3 times a pressed pellet's.", "In its harmonic spectrum, by frozen waves, a mode at Γ or on the zone's boundary is too soft, beside the calculation's noise, to be sure of its frequency or that it's real."]}, "run_times": {"this_property": ["Drawing of randomly displaced supercells: 3 s on 4 vCPUs (AMD EPYC).", "r²SCAN single point, 74 runs: from 6 s (78 atoms, 4 k-points) to 26 s (104 atoms, 2×2×2 k-mesh) on 16 vCPUs, summing to 14 min.", "r²SCAN DFPT permittivity and Born charges with their ground state (26 atoms, 30 k-points, further k-points of its own for the field's response): 15 s on 16 vCPUs (AMD EPYC).", "phono3py and FourPhonon, phonon Boltzmann transport with three-phonon scattering and randomly sampled four-phonon processes, after a fit of force constants to given forces (26 atoms, 210 three-phonon q-points): 8.5 min on 16 vCPUs (Intel Xeon).", "Together these used 6.0 vCPU-hours."]}}